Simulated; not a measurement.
{"formula": "Al1.75Y0.25O3", "space_group": "R-3c", "property": "random alloy", "of": {"alloy": "(Al1-xYx)2O3", "x": 0.125}, "method": {"name": "r²SCAN on a special quasirandom cell of 120 atoms, at 0 K and without the entropy of mixing; the gap is HSE06's without spin–orbit coupling, self-consistent on one k-point, plus what a dense mesh adds in the end members, and with degenerate band edges averaged", "program": "The DFT code, and icet 4.0 for the arrangement"}, "notes": ["The distances are means over each shared site's 6 nearest atoms.", "The formation energy is relative to fcc Al, hcp Y (ferromagnetic in r²SCAN, unlike the real metal; the moments lower that metal by about 40 meV per Y atom) and O₂ molecules."], "structure": {"cell": {"a": 4.919, "c": 13.083}, "sites": [[{"Al": 0.875, "Y": 0.125}, "12c", 0, 0, 0.1439], ["O", "18e", 0.3026, 0, 0.25]], "relaxed_in": "r²SCAN", "starting_structure": "one between the relaxed Al2O3 and Y2O3, both begun in the structure of Al2O3, which is a measured one from the Crystallography Open Database"}, "values": {"band_gap_eV": 6.84, "band_gap_with_spin_orbit_eV": 6.84, "gap_type": null, "bowing_at_this_x_eV": null, "end_members_gaps_in_this_structure_eV": {"Al2O3": 8.1, "Y2O3": 6.05}, "mixing_energy_meV_per_atom": 97.4, "interaction_parameter_eV_per_shared_site": 2.226, "formation_energy_eV_per_atom": -3.275, "density_g_per_cm3": 4.27, "volume_Å3_per_atom": 9.14, "volume_above_vegards_law_percent": 0.0, "mean_nearest_neighbour_distances_Å": {"Al–O": 1.94, "Y–O": 2.22}}, "ground_state": {"method": "r²SCAN", "program": "dft", "energy_above_hull_meV_per_atom": 124}, "notes_on_the_results": {"notes": ["The valence top has only 20% of its weight at Γ. So the gap is neither direct nor indirect, and may be that of an impurity level within Al2O3's gap.", "The bowing has no value, since a band edge is unlike the end members'. Taken as they stand, the gaps would give 9.30 eV.", "That figure is of the gap at Γ, which is 8.10 eV in Al2O3 and 6.16 in Y2O3.", "Among measured and predicted phases the hull is of Al2O3 (R-3c) and Y3Al5O12 (Ia-3d), and lies 27 meV per atom below the end members in this structure, from which the mixing energy is taken.", "The structure is the supercell's average, in Al2O3's symmetry, and the atoms lie up to 0.45 Å from its sites. A learned potential took the relaxation's first steps, and DFT finished it."], "on_the_method": {"known_error": "In our tests on 19 crystals other than halides to which it gave over 6 eV, HSE06 missed the measured gap, mostly an edge of absorption, by 0.65 eV on average, and was usually too narrow."}}, "run_times": {"this_property": ["r²SCAN single point, 7 runs (10 atoms): from 3 s (100 k-points, spin-polarised) to 11 s (320 k-points) on 4 vCPUs, summing to 48 s.", "r²SCAN relaxation, 4 runs (10 atoms): from 5 s (100 k-points, 5 steps) to 7 s (50 k-points, 2 steps) on 4 vCPUs, summing to 26 s.", "r²SCAN relaxation (120 atoms, 2×2×2 k-mesh, 5 steps): 51 s on 16 vCPUs (AMD EPYC).", "r²SCAN single point with band energies, 7 runs (10 atoms): from 2 s (100 k-points, bands at 3 k-points) to 8 s (12 k-points, bands at 6 k-points) on 4 vCPUs, summing to 41 s.", "r²SCAN single point with band energies (120 atoms, 1 k-point, bands at 7 k-points): 27 s on 16 vCPUs (AMD EPYC).", "The learned potential PET-MAD, first guess at the structure, which DFT may not use (10 atoms): 17 s on 4 vCPUs (AMD EPYC).", "The learned potential PET-MAD, relaxations of the shaken end members, with the choice of their supercell (120 atoms): 43 s on 4 vCPUs (AMD EPYC).", "HSE06 single point with band energies, 4 runs (10 atoms, bands at 6 k-points): from 10 s (4×4×4 k-mesh) to 22 s (12 k-points) on 16 vCPUs (AMD EPYC), summing to 55 s.", "icet and the learned potential PET-MAD, search for a special quasirandom structure, and its relaxation to start DFT from (120 atoms): 95 s on 4 vCPUs (AMD EPYC).", "r²SCAN+SOC single point with band energies, 2 runs (10 atoms, 12 k-points, bands at 6 k-points): 5 to 9 s each on 4 vCPUs (AMD EPYC).", "HSE06 single point with unfolded bands (120 atoms, 1 k-point, bands at 3 k-points): 10 min on 16 vCPUs (AMD EPYC).", "Together these used 3.6 vCPU-hours.", "Its runs, timed or not, include those on its pure end members."]}}